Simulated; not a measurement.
{"formula": "Ag2PdCr2S6", "space_group": "C2/m", "property": "phonon spectrum", "method": {"name": "harmonic phonons by finite displacements in r²SCAN", "program": "The DFT code for the forces and phonopy 4.13 for the interpolation, with our own scripts for the force constants and sums", "known_error": "In our tests of r²SCAN on magnetic insulators, mostly with a U, the highest optical frequency at Γ, without any longitudinal shift, was typically 1% from the measured one and at worst 35% (17 crystals), and the entropy, which lacks the spins' part, up to 22% too low (4)."}, "notes": ["The force constants are from frozen waves at 6 distinct wavevectors, on a superlattice that is at least 12 Å across.", "The LO–TO splitting is from Born charges and ε∞ found by perturbation theory with PBEsol+U, on the crystal as relaxed in PBEsol+U, with a U of 2.8 eV on Cr, so the longitudinal modes and the highest frequency are less sure than the rest.", "The optical frequencies at Γ are without the shift of the longitudinal modes.", "The sums over the modes are given whether or not the crystal survives to each temperature, and leave out anharmonicity, thermal expansion and the spins' part.", "An instability between the calculated wavevectors could be missed, as could a weak one to a uniform strain.", "The Debye temperature is that of a Debye spectrum with the same mean frequency, and can lie far from the usual one, which rests on the sound waves.", "Wavevectors q are in the reciprocal axes of the conventional cell. After ≡ comes the shortest equivalent one.", "The remaining notes are on the crystal's structure and ground state.", "r²SCAN can choose the wrong magnetic order, or give one to a crystal that really has none."], "caution": "Some of these results are doubtful; see the notes after them.", "values": {"has_imaginary_modes": null, "highest_frequency_cm-1": 393, "optical_frequencies_at_gamma_cm-1": [25, 44, 50, 50, 120, 151, 152, 164, 188, 198, 212, 229, 254, 259, 279, 280, 285, 286, 293, 305, 312, 315, 318, 318, 333, 339, 346, 368, 370, 392], "highest_longitudinal_frequency_at_gamma_cm-1": 393, "frequencies_at_zone_boundary_cm-1": {"q = (0, 0, 1/2)": [10, 11, 28, 39, 41, 46, 109, 121, 131, 152, 163, 193, 199, 202, 225, 254, 262, 277, 279, 279, 287, 290, 306, 310, 316, 317, 323, 332, 343, 352, 358, 385, 386], "q = (1, 0, 0) ≡ (0, 1, 0)": [21, 35, 38, 53, 61, 74, 111, 129, 131, 136, 154, 167, 170, 196, 241, 253, 267, 273, 277, 287, 293, 303, 305, 312, 313, 322, 329, 336, 345, 352, 369, 370, 385], "q = (1/2, 1/2, 0)": [28, 32, 39, 52, 73, 86, 110, 122, 133, 145, 145, 170, 179, 192, 229, 250, 266, 274, 279, 286, 297, 301, 308, 308, 321, 321, 323, 333, 340, 362, 366, 372, 382], "q = (1/2, 1/2, 1/2)": [28, 29, 39, 50, 86, 100, 108, 120, 124, 134, 135, 153, 186, 209, 238, 247, 267, 272, 280, 287, 296, 302, 310, 311, 318, 323, 325, 329, 341, 352, 364, 379, 382], "q = (1, 0, 1/2) ≡ (0, 1, 1/2)": [31, 38, 38, 51, 104, 110, 114, 123, 126, 137, 152, 156, 160, 175, 238, 253, 273, 273, 277, 289, 294, 304, 306, 310, 311, 321, 324, 332, 344, 359, 366, 372, 385]}, "dispersion_cm-1": {"(ζ, 0, 0)": {"ζ = 0": [0, 0, 0, 25, 44, 50, 50, 120, 152, 152, 164, 188, 198, 213, 229, 254, 259, 279, 280, 286, 286, 293, 305, 314, 315, 318, 318, 333, 339, 358, 368, 370, 393], "ζ = 1/2*": [29, 31, 40, 52, 72, 101, 109, 116, 125, 140, 154, 167, 178, 210, 215, 253, 265, 269, 279, 293, 301, 303, 305, 310, 313, 315, 325, 330, 347, 363, 365, 372, 384], "ζ = 1": [21, 35, 38, 53, 61, 74, 111, 129, 131, 136, 154, 167, 170, 196, 241, 253, 267, 273, 277, 287, 293, 303, 305, 312, 313, 322, 329, 336, 345, 352, 369, 370, 385]}, "(0, ζ, 0)": {"ζ = 0": [0, 0, 0, 25, 44, 50, 50, 120, 151, 152, 164, 188, 199, 212, 229, 254, 259, 279, 280, 285, 286, 293, 305, 312, 315, 318, 318, 339, 346, 348, 368, 370, 392], "ζ = 1/2*": [9, 23, 32, 38, 51, 66, 88, 107, 135, 162, 166, 169, 192, 195, 234, 260, 261, 271, 278, 290, 292, 303, 308, 310, 314, 318, 324, 341, 342, 347, 371, 371, 386], "ζ = 1": [21, 35, 38, 53, 61, 74, 111, 129, 131, 136, 154, 167, 170, 196, 241, 253, 267, 273, 277, 287, 293, 303, 305, 312, 313, 322, 329, 336, 345, 352, 369, 370, 385]}, "(0, 0, ζ)": {"ζ = 0": [0, 0, 0, 25, 45, 50, 50, 120, 152, 153, 164, 188, 198, 212, 229, 254, 259, 279, 280, 285, 286, 293, 305, 312, 315, 318, 318, 333, 339, 346, 368, 370, 393], "ζ = 1/4*": [7, 8, 26, 42, 46, 48, 66, 121, 148, 152, 163, 190, 200, 206, 227, 254, 261, 278, 279, 283, 287, 291, 306, 312, 313, 318, 321, 333, 344, 345, 365, 376, 391], "ζ = 1/2": [10, 11, 28, 39, 41, 46, 109, 121, 131, 152, 163, 193, 199, 202, 225, 254, 262, 277, 279, 279, 287, 290, 306, 310, 316, 317, 323, 332, 343, 352, 358, 385, 386]}}, "density_of_states": {"bin_width_cm-1": 20, "percent_of_modes": [0, 9, 5, 2, 3, 5, 5, 5, 4, 3, 2, 3, 3, 8, 8, 13, 7, 6, 6, 3]}, "mean_frequency_cm-1": 224, "mean_frequency_by_element_cm-1": {"Ag": 79, "Pd": 195, "Cr": 232, "S": 276}, "debye_temperature_of_the_mean_frequency_K": 431, "widest_gap_cm-1": 0, "zero_point_energy_meV_per_atom": 41.7, "vibrational_free_energy_meV_per_atom": {"50 K": 41, "100 K": 37, "200 K": 20, "298 K": -6, "600 K": -127, "1000 K": -347}, "vibrational_entropy_J_per_K_mol_atoms": {"50 K": 4.4, "100 K": 10.3, "200 K": 21.4, "298 K": 29.8, "600 K": 46.1, "1000 K": 58.7}, "isochoric_heat_capacity_J_per_K_mol_atoms": {"50 K": 5.7, "100 K": 12.0, "200 K": 19.6, "298 K": 22.2, "600 K": 24.2, "1000 K": 24.7}, "isochoric_specific_heat_at_298_K_J_per_g_K": 0.395, "mean_on_site_force_constant_N_per_m": {"Ag": 77, "Pd": 296, "Cr": 190, "S": 156}, "rms_displacement_along_one_axis_at_298_K_Å": null, "rms_displacement_along_one_axis_at_0_K_Å": null, "rms_displacement_by_axis_at_298_K_Å": null}, "structure": {"cell": {"a": 6.089, "b": 10.389, "c": 7.16, "beta": 96.99}, "sites": [["Ag", "4g", 0, 0.1507, 0], ["Pd", "2c", 0, 0, 0.5], ["Cr", "4h", 0, 0.3426, 0.5], ["S", "4i", 0.3542, 0, 0.6917], ["S", "8j", 0.1403, 0.1678, 0.3223]], "relaxed_in": "r²SCAN", "starting_structure": "a calculated one from the Alexandria database"}, "ground_state": {"method": "r²SCAN", "program": "dft", "energy_above_hull_meV_per_atom": 52, "magnetic_order": "antiferromagnetic"}, "notes_on_the_results": {"notes": ["No mode is imaginary at the wavevectors that were calculated. Between them the interpolation dips to 11i cm⁻¹ in a few modes, which is probably its own error. Calculated directly at q = (0, 1/3, 0), where it gave 11i, the lowest mode is 12 cm⁻¹.", "The mode of 10 cm⁻¹ at q = (0, 0, 1/2) is within the calculation's noise of zero, and so might be imaginary.", "The zone's boundary is listed only where a wave doubles the cell. The softest mode there has 47% of its kinetic energy on S, 26% on Pd and 26% on Cr, and moves the atoms mostly along a.", "The spectrum has no gap wider than 6 cm⁻¹.", "The displacements are unsettled and may be far off, and the sums at 50 to 200 K are less sure than the rest, since they rest on the longest waves, which the interpolation makes too soft.", "The forces are those of its calculated antiferromagnetic order at 0 K.", "The dispersion's lines are in the reciprocal axes of the conventional cell, and run from Γ up to the wave that doubles the primitive cell. A point with * is interpolated, which is least sure for the lowest branches, and can make a real mode imaginary. At ζ = 0 the longitudinal modes have their shift for that direction. Here the interpolation may well make the lowest modes too soft.", "The remaining notes are on the crystal's structure and ground state.", "Without a U, the gap in r²SCAN of a compound with moments on an open d shell can be several times too narrow."]}, "run_times": {"this_property": ["r²SCAN single point, 101 runs (spin-polarised): from 26 s (22 atoms, 64 k-points) to 12 min (132 atoms, 10 k-points) on 16 vCPUs, summing to 3.8 h.", "PBEsol+U single point (22 atoms, 30 k-points, spin-polarised): 34 s on 4 vCPUs (Intel Xeon).", "PBEsol+U single point, 2 runs (22 atoms, 96 k-points, spin-polarised): 23 to 29 s each on 16 vCPUs (Intel Xeon).", "PBEsol+U relaxation (22 atoms, 45 k-points, spin-polarised, 5 steps): 21 s on 16 vCPUs (Intel Xeon).", "PBEsol+U single point with band energies, 3 runs (22 atoms, 96 k-points, spin-polarised): from 29 s (bands at 10 k-points) to 61 s (bands at 105 k-points) on 16 vCPUs, summing to 2.2 min.", "PBEsol+U DFPT permittivity and Born charges with their ground state (22 atoms, 60 k-points, further k-points of its own for the field's response, spin-polarised): 4.9 min on 16 vCPUs (Intel Xeon).", "phonopy, phonon spectrum and thermal properties from given force constants (11 atoms): 3 s on 4 vCPUs (AMD EPYC).", "phonopy, phonon density of states from given force constants (11 atoms): 3 s on 4 vCPUs (AMD EPYC).", "phonopy, phonon dispersion from given force constants (11 atoms): 1 s on 4 vCPUs (AMD EPYC).", "Together these used 63 vCPU-hours."]}}